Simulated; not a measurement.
{"formula": "Rb2TiI4Br2", "space_group": "C2/m", "property": "refractive index and optical absorption", "method": {"name": "r²SCAN+rVV10 by independent particles, moved to HSE06's gap, without excitons, local fields, phonons or spin–orbit coupling", "program": "dft", "known_error": "In our tests on 54 crystals with direct gaps over 1.2 eV, it missed the refractive index measured below the gap by 3% on average, while Abbe numbers were about a quarter too high, and absorption near the edge was often only half the measured."}, "notes": ["If p, d or f levels of I form a band edge, spin–orbit coupling mixes them, which can brighten a weak or forbidden transition, though not one that parity forbids, and can shrink the spread between polarisations.", "The onsets share the error of HSE06's gap. We have no test on such crystals, and in our tests on other compounds of early transition metals HSE06 was usually wider than the measured gap, mostly an edge of absorption, by 0.4 to 1.0 eV.", "Coordinates of k are in the reciprocal axes of the conventional cell.", "The remaining notes are on the crystal's structure and ground state.", "The gap of a halide in r²SCAN+rVV10 is typically 25 to 35% too narrow, by our tests.", "With spin–orbit coupling a gap in r²SCAN+rVV10 is usually too narrow, so it needn't be nearer the real one than the gap without."], "caution": "Some of these results are doubtful; see the notes after them.", "structure": {"cell": {"a": 12.873, "b": 7.915, "c": 6.491, "beta": 96.91}, "sites": [["Rb", "4i", 0.3451, 0, 0.7136], ["Ti", "2a", 0, 0, 0], ["I", "8j", 0.1008, 0.248, 0.7954], ["Br", "4i", 0.1465, 0, 0.2832]], "relaxed_in": "r²SCAN+rVV10", "starting_structure": "a calculated one from the Alexandria database"}, "values": {"refractive_index_at_long_wavelengths": 2.29, "electronic_permittivity": 5.23, "refractive_index_at_589_nm": 3.36, "refractive_index_at_589_nm_by_polarisation": {"at 34° from a": 2.9, "at 27° from c": 3.07, "along b": 4.09}, "birefringence_at_long_wavelengths": 0.105, "birefringence_at_589_nm": 1.189, "abbe_number": null, "onset_of_direct_absorption_at_1_per_μm_eV": 1.98, "onset_above_band_gap_eV": 0.07, "onset_of_direct_absorption_at_10_per_μm_eV": 2.13, "direct_absorption_at_589_nm_per_μm": 5.2, "efficiency_of_an_ideal_solar_cell_0.5_μm_thick_by_direct_absorption_percent": 22.0}, "ground_state": {"method": "r²SCAN+rVV10", "program": "dft", "energy_above_hull_meV_per_atom": 22, "magnetic_order": "none"}, "notes_on_the_results": {"notes": ["Every transition is moved up by 0.75 eV, which makes the least direct gap 1.94 eV, as in HSE06. The band gap in HSE06 is 1.90 eV, and without phonons nothing is absorbed between the two.", "The transition across r²SCAN+rVV10's least direct gap, at a point near k = (0.33, 0, 0.33), is weak: its Kane energy 2|p|²/m is 0.05 eV, as a mean over polarisations. No transition at that point up to 3.0 eV higher has a mean Kane energy of 1 eV.", "Some polarisation reaches 1 per μm at 1.94 eV, and at 2.12 eV all of them do, a spread of 0.17 eV. The first polarisation lies along b and the last at 17° from a, 90° apart.", "Up to 9 eV, the mean ε₂, smoothed by 0.1 eV, has peaks of 7.5 at 2.5 eV, 3.6 at 3.7 eV, 2.1 at 5.9 eV and 2.6 at 6.5 eV.", "Light of 589 nm lies above the direct gap, so the index there is the real part of a complex one, which we haven't tested and which can change fast with the wavelength. The mean index doesn't rise from 656 nm to 486, where it is 2.77 and 2.54, so it has no Abbe number.", "The mean indices, the absorption, its onsets and the efficiency are from n and k averaged over the three principal polarisations, whose permittivities are the eigenvalues of the complex tensor. The electronic permittivity is the mean of those eigenvalues in the static limit, and so needn't be the mean index squared. At 589 nm the three polarisations have indices of 2.90, 3.07 and 4.09, and coefficients 4πk/λ of 0.70, 1.7 and 13 per μm. The onsets that are given for single polarisations are for linear ones, which needn't be these. Where the polarisations differ much, a real film or powder can be far from their mean, depending on its grains' size and orientation.", "Sunlight (AM1.5G) offers 16.9 mA/cm² above the band gap of 1.90 eV, of which a film 500 nm thick on a mirror, with no reflection at its front, absorbs 15.0. With only the radiative loss of a perfect absorber with that gap, a film's efficiency would be 22.0%.", "Spin–orbit coupling, which is left out, narrows the least direct gap by 0.18 eV, and may move the onsets by as much. The absorption at 589 nm could then be much stronger."]}, "run_times": {"this_property": ["HSE06 single point with band energies (9 atoms, 50 k-points, bands at 7 k-points): 40 s on 16 vCPUs (Intel Xeon).", "r²SCAN+rVV10 single point with independent-particle optics (9 atoms, 50 k-points, 117 bands, k·p interpolation between the k-points): 73 s on 4 vCPUs (Intel Xeon).", "r²SCAN+rVV10 single point with independent-particle optics (9 atoms, 50 k-points, 1 k-point for the optics, 21 empty bands): 65 s on 4 vCPUs (Intel Xeon).", "Together these used 20 vCPU-minutes."]}}